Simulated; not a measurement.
{"formula": "LiNi2TeO6", "space_group": "R3", "property": "orbital make-up of the electronic states", "method": {"name": "r²SCAN+U (U = 2.4 eV on Ni), with Löwdin's projections of the states", "program": "our DFT code", "known_error": "In our tests on eleven compounds of Cr to Ni, VASP's U, which acts on other orbitals than our DFT code's, gave the d states 1 to 9 points more of the valence edge, in one made the lowest empty state another band's, and moved the d states' centre up by up to 0.4 eV and the anion's p down by up to 0.6 in the five where those were compared, while another choice of orbitals often changes a share by 10 to 60% of itself."}, "notes": ["Our DFT code projects the states on free atoms' orbitals, made orthogonal by Löwdin's method, and our own script averages over energy, so counts and shares are approximate.", "A shell's centre is the mean energy of the middle 80% of its filled states, over all its element's atoms, and its marks are the means around their 10% and 90% points. Its count includes its share of the bonds, so a formally empty shell has one too.", "What a shell has below the lowest energy that is counted, as in the 2s bands of N, O and F, is left out, so its count can be short.", "Energies are from the valence-band top, and states are counted down to −12 eV, or −17 for Te 5s. A shell may have gaps between its marks, so its centre is a mean and needn't be a level. Weight in a distant band can pull a mark far out, and the centre too.", "The U lowers the filled states of the shell that it acts on and raises the empty ones, so these figures depend on its size.", "The shares of the highest filled and the lowest empty state are means over any states that are degenerate with them. Those within 0.3 eV can differ, since a flatter band nearby can outweigh that state.", "The rest of the states lies in shells that aren't named, such as most elements' outer s, or in no orbital, as between the atoms. Most metals' empty p shells aren't projected on, so their neighbours' counts and shares take in part of that weight.", "These states are calculated without spin–orbit coupling, which would split Te 5p.", "The remaining notes are on the crystal's structure and ground state.", "In our tests on oxides of divalent Mn or Ni, the gap in r²SCAN with a U was mostly too narrow, by up to 1.8 eV.", "r²SCAN+U can choose the wrong magnetic order, or give one to a crystal that really has none."], "caution": "The crystal's structure or ground state is in some doubt; see the notes after the results.", "values": {"filled_shells": {"Ni 3d": {"electrons_per_atom": 8.1, "centre_eV": -3.08, "lower_mark_eV": -5.5, "upper_mark_eV": -1.1}, "Te 5s": {"electrons_per_atom": 0.7, "centre_eV": -9.86, "lower_mark_eV": -10.1, "upper_mark_eV": -7.2}, "Te 5p": {"electrons_per_atom": 1.2, "centre_eV": -5.86, "lower_mark_eV": -6.7, "upper_mark_eV": -3.0}, "O 2p": {"electrons_per_atom": 5.1, "centre_eV": -3.15, "lower_mark_eV": -6.3, "upper_mark_eV": -0.9}}, "shares_within_0.3_eV_of_the_valence_band_top_percent": {"O 2p": 70, "Ni 3d": 27, "Te 5p": 1, "the rest": 3}, "shares_within_0.3_eV_of_the_conduction_band_bottom_percent": {"O 2p": 58, "Ni 3d": 38, "Te 5p": 1, "the rest": 4}, "shares_of_the_highest_filled_state_percent": {"O 2p": 71, "Ni 3d": 26, "the rest": 2}, "shares_of_the_lowest_empty_state_percent": {"O 2p": 57, "Ni 3d": 38, "Te 5p": 1, "the rest": 4}}, "structure": {"cell": {"a": 5.03, "c": 14.016}, "sites": [["Li", "3a", 0, 0, 0], ["Ni", "3a", 0, 0, 0.2078], ["Ni", "3a", 0, 0, 0.7207], ["Te", "3a", 0, 0, 0.5234], ["O", "9b", 0.0108, 0.3606, 0.7885], ["O", "9b", 0.0453, 0.6888, 0.278]], "relaxed_in": "r²SCAN+U (U = 2.4 eV on Ni)", "starting_structure": "a calculated one from the Alexandria database"}, "ground_state": {"method": "r²SCAN+U", "program": "our DFT code", "energy_above_hull_meV_per_atom": 29, "magnetic_order": "antiferromagnetic"}, "notes_on_the_results": {"notes": ["The remaining notes are on the crystal's structure and ground state.", "In its magnetic order, a distortion strains the crystal by up to 2.8% and shifts atoms by up to 0.07 Å, which is averaged out in the structure that is given. Before that averaging, Ni1 has 6 O at 1.89 to 2.11 Å; Ni2 has 6 O at 2.01 to 2.18 Å.", "The electrons with a U may settle in several states, and this is the lowest that a search found in this cell."]}, "run_times": {"this_property": ["Our DFT code, r²SCAN+U single point with density of states (20 atoms, 144 k-points, 968-point k-mesh for the density of states, spin-polarised): 4.5 min on 16 vCPUs (Intel Xeon)."]}}